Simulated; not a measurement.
{"formula": "Rb2MgPa2Se6", "space_group": "C2/m", "property": "refractive index and optical absorption", "method": {"name": "r²SCAN+rVV10 by independent particles, moved to HSE06's gap, without excitons, local fields, phonons or spin–orbit coupling", "program": "dft", "known_error": "We have no test on magnets, and in our tests on 54 other crystals with direct gaps over 1.2 eV, it missed the refractive index measured below the gap by 3% on average."}, "notes": ["Spin–orbit coupling, which is left out, splits a partly filled f shell, and may change the gap and this spectrum markedly.", "The onsets share the error of HSE06's gap. We have no test on such magnets, and in our tests on four magnetic dioxides of actinides HSE06 missed the measured gap by 0.3 eV on average.", "The remaining notes are on the crystal's structure and ground state.", "Few compounds of Pa have been made, so a missing competing phase is likelier than usual.", "A partly filled 5f shell has several states in r²SCAN, and a calculation can end in one that is up to 0.1 eV per atom above the lowest, with another gap and another ranking of the magnetic orders.", "r²SCAN puts the filled 5f levels of protactinium too high and the empty ones too low, so the real gap may be much wider than r²SCAN's.", "With spin–orbit coupling a gap in r²SCAN+rVV10 is usually too narrow, so it needn't be nearer the real one than the gap without.", "r²SCAN+rVV10 can choose the wrong magnetic order, or give one to a crystal that really has none."], "caution": "Some of these results are doubtful; see the notes after them.", "values": {"refractive_index_at_long_wavelengths": 2.15, "electronic_permittivity": 4.61, "refractive_index_at_589_nm": 2.26, "refractive_index_at_589_nm_by_polarisation": {"perpendicular to the ab plane": 2.12, "along b": 2.31, "along a": 2.34}, "birefringence_at_long_wavelengths": 0.157, "birefringence_at_589_nm": 0.222, "abbe_number": null, "onset_of_direct_absorption_at_1_per_μm_eV": 2.31, "onset_above_band_gap_eV": 0.14, "onset_of_direct_absorption_at_10_per_μm_eV": 4.4, "direct_absorption_at_589_nm_per_μm": 0, "efficiency_of_an_ideal_solar_cell_0.5_μm_thick_by_direct_absorption_percent": 12.5}, "structure": {"cell": {"a": 7.187, "b": 12.415, "c": 8.399, "beta": 106.48}, "sites": [["Rb", "4g", 0, 0.166, 0], ["Mg", "2c", 0, 0, 0.5], ["Pa", "4h", 0, 0.3334, 0.5], ["Se", "4i", 0.2622, 0, 0.3087], ["Se", "8j", 0.2296, 0.1645, 0.6938]], "relaxed_in": "r²SCAN+rVV10", "starting_structure": "a calculated one from the Alexandria database"}, "ground_state": {"method": "r²SCAN+rVV10", "program": "dft", "energy_above_hull_meV_per_atom": 30, "magnetic_order": "antiferromagnetic"}, "notes_on_the_results": {"notes": ["Every transition is moved up by 1.51 eV, which makes the least direct gap 2.18 eV, as in HSE06. That is also its band gap, to within 0.02 eV.", "The transition across r²SCAN+rVV10's least direct gap is forbidden or nearly so: its Kane energy 2|p|²/m is under 0.01 eV. The first transition at that point whose mean Kane energy is 1 eV or more lies 2.76 eV higher.", "Some polarisation reaches 1 per μm at 2.28 eV, and at 2.69 eV all of them do, a spread of 0.41 eV. The first polarisation lies at 9° from a and the last nearly perpendicular to the ab plane, 77° apart. In between, the strongest absorption falls back to 0.89 per μm, at 2.52 eV.", "Up to 9 eV, the mean ε₂, smoothed by 0.1 eV, has peaks of 0.33 at 2.8 eV, 6.5 at 5.5 eV and 5.3 at 6.5 eV.", "The mean index rises by 0.0627 from 656 to 486 nm, for an Abbe number of 20.1, which doesn't count, since the crystal absorbs at or near those wavelengths.", "Sunlight (AM1.5G) offers 11.2 mA/cm² above the band gap of 2.17 eV, of which a film 500 nm thick on a mirror, with no reflection at its front, absorbs 7.3. With only the radiative loss of a perfect absorber with that gap, a film's efficiency would be 12.5%. That is as uncertain as the absorption near the edge.", "The shift exceeds the gap that it corrects, so the strength of the absorption near the edge is uncertain. Where that absorption is strong, the index is uncertain too, even at long wavelengths. In a magnet one shift for all transitions is crude, and those within an ion's own shell, which colour many such crystals, are missing. With Pa, spin–orbit coupling could lower the edge by anything from almost nothing to about 1.2 eV, and no value from this spectrum is corrected for that. If p, d or f levels of Pa form a band edge, spin–orbit coupling mixes them, which can brighten a weak or forbidden transition, though not one that parity forbids, and can shrink the spread between polarisations. r²SCAN+rVV10 misplaces the f levels of Pa, so the transitions from or to them are unreliable.", "The remaining notes are on the crystal's structure and ground state.", "The ground state's moments on protactinium are the spins alone, without the orbital moments that spin–orbit coupling brings. The real moments on protactinium, and their order, may be quite different, or they may vanish.", "The ground state's band edges weren't searched for again with spin–orbit coupling, so its gap with that may be too wide."]}, "run_times": {"this_property": ["HSE06 single point with band energies, 2 runs (22 atoms, 12 k-points, bands at 6 k-points, spin-polarised): 13 to 15 min each on 32 vCPUs (Intel Xeon).", "PBEsol+U single point, 2 runs (22 atoms, 4 k-points, spin-polarised): 57 s to 2.3 min each on 4 vCPUs (Intel Xeon).", "PBEsol+U single point (22 atoms, 4 k-points, spin-polarised): 73 s on 16 vCPUs (Intel Xeon).", "PBEsol+U search for the lowest filling of the orbitals (22 atoms, 4 k-points, spin-polarised, light settings): 15 min on 4 vCPUs (Intel Xeon).", "r²SCAN+rVV10 single point with independent-particle optics, 2 runs (22 atoms, 60 k-points, spin-polarised): 46 s (1 k-point for the optics, 84 empty bands) and 97 min (172 empty bands, k·p interpolation between the k-points) on 16 vCPUs.", "Together these used 42 vCPU-hours."]}}